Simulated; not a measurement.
{"formula": "EuB12H12", "space_group": "P31c", "property": "electric field gradients and quadrupole couplings", "method": {"name": "r²SCAN", "program": "dft", "known_error": "In our tests on 74 crystals, none a known magnet or with a U, 83 quadrupole couplings lay typically 10% from the measured ones, but small ones can be far off, and in four salts with nearly degenerate d orbitals Fe's Mössbauer splittings were mostly 1.6 to 3 times too large."}, "notes": ["The gradients are for atoms at rest. Vzz is the tensor's principal value of largest size. A coupling is the size of eQVzz/h, for the isotope's tabulated quadrupole moment Q (Stone, IAEA, INDC(NDS)-0833, 2021). A site's number counts its element's sites in the structure's order.", "Spin–orbit coupling is left out, which can move the gradients at and beside Eu. In our tests it moved some heavy elements' by next to nothing, and Bi's in Bi₂Se₃ by over half.", "We haven't compared a gradient at Eu with measurement, so the known error doesn't cover it.", "The gradients are those of the magnetic state, whose order, uneven filling of the orbitals or slight distortion can give a site a gradient or an asymmetry that the structure's symmetry forbids. Where it makes a site's atoms differ, the largest is given. An NQR line leaves out the hyperfine field of that order, which would split it.", "Our tests had no ²H.", "The remaining notes are on the crystal's structure and ground state.", "r²SCAN can make the volume of a compound of divalent Eu 5% too small.", "r²SCAN puts europium's filled 4f states too high, so the real gap may be much wider than r²SCAN's.", "r²SCAN can choose the wrong magnetic order, or give one to a crystal that really has none."], "caution": "The crystal's structure or ground state is in some doubt; see the notes after the results.", "values": {"sites": {"Eu": {"Vzz_1e21_V_per_m2": -4.84, "asymmetry": 0.0, "isotope": "151Eu", "quadrupole_coupling_size_MHz": 106, "highest_NQR_line_MHz": 31.7}, "B1": {"Vzz_1e21_V_per_m2": -0.67, "asymmetry": 0.19, "Vzz_axis": "towards a neighbouring H", "isotope": "11B", "quadrupole_coupling_size_MHz": 0.655, "highest_NQR_line_MHz": 0.329}, "B2": {"Vzz_1e21_V_per_m2": -0.95, "asymmetry": 0.17, "Vzz_axis": "towards a neighbouring H", "isotope": "11B", "quadrupole_coupling_size_MHz": 0.934, "highest_NQR_line_MHz": 0.469}, "B3": {"Vzz_1e21_V_per_m2": -0.71, "asymmetry": 0.2, "Vzz_axis": "towards a neighbouring H", "isotope": "11B", "quadrupole_coupling_size_MHz": 0.694, "highest_NQR_line_MHz": 0.349}, "B4": {"Vzz_1e21_V_per_m2": -0.71, "asymmetry": 0.07, "Vzz_axis": "towards a neighbouring H", "isotope": "11B", "quadrupole_coupling_size_MHz": 0.695, "highest_NQR_line_MHz": 0.348}, "H1": {"Vzz_1e21_V_per_m2": 1.96, "asymmetry": 0.04, "isotope": "2H", "quadrupole_coupling_size_MHz": 0.136, "highest_NQR_line_MHz": 0.103}, "H2": {"Vzz_1e21_V_per_m2": 1.94, "asymmetry": 0.09, "isotope": "2H", "quadrupole_coupling_size_MHz": 0.134, "highest_NQR_line_MHz": 0.104}, "H3": {"Vzz_1e21_V_per_m2": 1.93, "asymmetry": 0.1, "isotope": "2H", "quadrupole_coupling_size_MHz": 0.133, "highest_NQR_line_MHz": 0.103}, "H4": {"Vzz_1e21_V_per_m2": 1.92, "asymmetry": 0.08, "isotope": "2H", "quadrupole_coupling_size_MHz": 0.133, "highest_NQR_line_MHz": 0.102}}}, "structure": {"cell": {"a": 6.984, "c": 11.364}, "sites": [["Eu", "2b", "1/3", "2/3", -0.0022], ["B", "6c", 0.07, 0.4718, 0.3413], ["B", "6c", 0.1364, 0.7345, 0.3978], ["B", "6c", 0.1706, 0.5447, 0.4868], ["B", "6c", 0.2126, 0.7097, 0.2519], ["H", "6c", -0.0016, 0.7826, 0.4196], ["H", "6c", 0.0585, 0.4575, 0.5715], ["H", "6c", 0.1163, 0.4503, 0.8177], ["H", "6c", 0.1265, 0.7415, 0.1686]], "relaxed_in": "r²SCAN", "starting_structure": "a guess, made by putting other elements into another crystal's structure, and relaxing or resizing it with learned potentials"}, "ground_state": {"method": "r²SCAN", "program": "dft", "energy_above_hull_meV_per_atom": 0, "magnetic_order": "ferromagnetic", "kind_of_order_is_decided_in_this_method": false}, "notes_on_the_results": {"notes": ["By Löwdin's projections, B2's p orbital along the axis of Vzz holds 0.96 electrons, and the two across it 0.73 each on average; B3's p orbital along the axis of Vzz holds 0.93 electrons, and the two across it 0.75 each on average; B4's p orbital along the axis of Vzz holds 0.94 electrons, and the two across it 0.74 each on average. These counts move charge from anions to cations, so they compare only between sites with like neighbours, and to about 0.03 electron. In our tests such counts followed large changes of a gradient, but not always those of about 10%.", "The remaining notes are on the crystal's structure and ground state.", "The magnetic order is undecided, since the lowest states are too close to rank with confidence.", "The gap depends on the order: in r²SCAN and on the same k-points, another state, with opposed spins and no net moment, has a gap that is 0.07 eV wider."]}, "run_times": {"this_property": ["r²SCAN single point with electric field gradients (50 atoms, 81 k-points, spin-polarised): 55 s on 16 vCPUs (Intel Xeon).", "r²SCAN single point (50 atoms, 81 k-points, spin-polarised): 46 s on 16 vCPUs (Intel Xeon).", "Together these used 27 vCPU-minutes."]}}